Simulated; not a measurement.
{"formula": "LaPd4Ag2", "space_group": "I4/mmm", "property": "Bader charges", "method": {"name": "r²SCAN, with Bader's analysis of the density", "program": "our DFT code", "known_error": "In our tests on over 100 crystals, our DFT code's and VASP's mean charges of an element differed by 0.01 e in the median, and by about 0.3 e at most, in perchlorates, where our DFT code's match a calculation with all the electrons."}, "notes": ["A Bader charge is not an oxidation state: in a salt it's usually smaller, and in an alloy it also counts how the atoms share the space.", "Our own script averages the atoms' charges, and gives any maximum of the density on a bond between two like atoms of a non-metal or metalloid to those atoms.", "Electrons between the atoms, as in an electride, count as an atom's unless the density has a maximum there."], "structure": {"cell": {"a": 6.848, "c": 5.444}, "sites": [["La", "2a", 0, 0, 0], ["Pd", "8h", 0.3002, 0.3002, 0], ["Ag", "4d", 0, 0.5, 0.25]], "relaxed_in": "r²SCAN", "starting_structure": "a calculated one from the Alexandria database"}, "values": {"mean_charges_e": {"La": 1.63, "Pd": -0.4, "Ag": -0.01}, "mean_basin_volumes_Å3": {"La": 20.2, "Pd": 18.6, "Ag": 16.6}}, "ground_state": {"method": "r²SCAN", "program": "our DFT code", "energy_above_hull_meV_per_atom": 43, "magnetic_order": "none"}, "run_times": {"this_property": ["Our DFT code, r²SCAN single point with Bader charges (7 atoms, 9×9×9 k-mesh): 16 s on 4 vCPUs (AMD EPYC)."]}}